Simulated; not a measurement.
{"formula": "Cs3Ca2I2Br5", "space_group": "I4/mmm", "property": "orbital make-up of the electronic states", "method": {"name": "r²SCAN+rVV10, with Löwdin's projections of the states", "program": "our DFT code", "known_error": "In our tests on 61 crystals, our DFT code and VASP agreed within 0.05 eV on a centre and 1 point on a share nine times in ten, but another choice of orbitals often changes a share by 10 to 60% of itself, and typically moves a centre by 0.1 eV, or by 0.3 for an early metal's d and 0.7 for a metal's p."}, "notes": ["Our DFT code projects the states on free atoms' orbitals, made orthogonal by Löwdin's method, and our own script averages over energy, so counts and shares are approximate.", "A shell's centre is the mean energy of the middle 80% of its filled states, over all its element's atoms, and its marks are the means around their 10% and 90% points. Its count includes its share of the bonds, so a formally empty shell has one too.", "Energies are from the valence-band top, and states are counted down to −17 eV. A shell may have gaps between its marks, so its centre is a mean and needn't be a level. Weight in a distant band can pull a mark far out, and the centre too.", "The shares of the highest filled and the lowest empty state are means over any states that are degenerate with them. Those within 0.3 eV can differ, since a flatter band nearby can outweigh that state.", "The rest of the states lies in shells that aren't named, such as most elements' outer s, or in no orbital, as between the atoms. Most metals' empty p shells aren't projected on, so their neighbours' counts and shares take in part of that weight.", "The empty d shell of Ca is projected on for the shares, and not for the counts.", "The empty d shell of Cs isn't projected on, so the other atoms' shares take in part of that weight.", "The d shell of Ca is wide enough to take in part of the neighbours' states, so its weight in the filled states can be too high.", "These states are calculated without spin–orbit coupling, which would split Br 4p, Cs 5p and I 5p.", "The remaining notes are on the crystal's structure and ground state.", "The gap of a halide in r²SCAN+rVV10 is typically 25 to 35% too narrow, by our tests.", "With spin–orbit coupling a gap in r²SCAN+rVV10 is usually too narrow, so it needn't be nearer the real one than the gap without."], "structure": {"cell": {"a": 5.656, "c": 30.134}, "sites": [["Cs", "2a", 0, 0, 0], ["Cs", "4e", 0, 0, 0.1764], ["Ca", "4e", 0, 0, 0.4053], ["I", "4e", 0, 0, 0.3027], ["Br", "2b", 0, 0, 0.5], ["Br", "8g", 0, 0.5, 0.0912]], "relaxed_in": "r²SCAN+rVV10", "starting_structure": "a calculated one from the Alexandria database"}, "values": {"filled_shells": {"Cs 5p": {"electrons_per_atom": 6.0, "centre_eV": -6.82, "lower_mark_eV": -6.9, "upper_mark_eV": -6.7}, "I 5p": {"electrons_per_atom": 5.7, "centre_eV": -0.37, "lower_mark_eV": -1.1, "upper_mark_eV": -0.1}, "Br 4p": {"electrons_per_atom": 5.8, "centre_eV": -1.52, "lower_mark_eV": -2.4, "upper_mark_eV": -0.7}}, "shares_within_0.3_eV_of_the_valence_band_top_percent": {"I 5p": 84, "Br 4p": 13, "Ca 3d": 1, "the rest": 2}, "shares_within_0.3_eV_of_the_conduction_band_bottom_percent": {"Ca 3d": 76, "Br 4p": 1, "I 5p": 1, "the rest": 23}, "shares_of_the_highest_filled_state_percent": {"I 5p": 83, "Br 4p": 16, "the rest": 1}, "shares_of_the_lowest_empty_state_percent": {"Ca 3d": 85, "the rest": 15}}, "ground_state": {"method": "r²SCAN+rVV10", "program": "our DFT code", "energy_above_hull_meV_per_atom": 0, "magnetic_order": "none"}, "notes_on_the_results": {"notes": ["The highest energy at which Cs 5p holds most of the states is −6.72 eV, and the next band begins 3.45 eV above that."]}, "run_times": {"this_property": ["Our DFT code, r²SCAN+rVV10 single point with density of states, 2 runs (12 atoms, 5×5×5 k-mesh, 10×10×10 k-mesh for the density of states): 54 to 58 s each on 16 vCPUs (Intel Xeon).", "Of these, the runs added for the analysis of the shells (methods run: r²SCAN+rVV10) used 15 vCPU-minutes.", "Of these, the runs added for the analysis of the band edges (methods run: r²SCAN+rVV10) used 14 vCPU-minutes.", "A calculation may also rest on runs that weren't added for it."]}}